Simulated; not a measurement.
{"formula": "KPO3", "space_group": "P2_1/c", "property": "spin–orbit splittings at the band edges", "method": {"name": "r²SCAN with spin–orbit coupling", "program": "dft", "known_error": "In our tests on 11 semiconductors with no atom heavier than tellurium, r²SCAN's split-off energies were typically 5% under the measured ones (in Carrier and Wei, arXiv:cond-mat/0403409), while its gaps are usually too narrow, and its spin splittings have had only one test against measurement (Sakano et al., arXiv:1205.3005)."}, "notes": ["The bands, and so the gap, were made self-consistent with spin–orbit coupling, with no atom moved.", "The crystal has an inversion, which with time reversal keeps every level twofold, so no band's spins are split.", "Coordinates of k are in the reciprocal axes of the conventional cell.", "The remaining notes are on the crystal's structure and ground state.", "The gap in r²SCAN is typically 20 to 30% too narrow, by our tests."], "structure": {"cell": {"a": 7.371, "b": 11.976, "c": 11.913, "beta": 114.96}, "sites": [["K", "4e", 0.0746, 0.1425, 0.4198], ["K", "4e", 0.2282, 0.082, 0.8784], ["K", "4e", 0.3056, 0.744, 0.9002], ["P", "4e", 0.2495, 0.171, 0.1769], ["P", "4e", 0.2825, 0.5715, 0.6541], ["P", "4e", 0.3914, 0.5549, 0.1638], ["O", "4e", 0.1037, 0.2379, 0.2045], ["O", "4e", 0.1526, 0.6617, 0.6644], ["O", "4e", 0.1614, 0.045, 0.1437], ["O", "4e", 0.2727, 0.5484, 0.0278], ["O", "4e", 0.2846, 0.5737, 0.2439], ["O", "4e", 0.3175, 0.2096, 0.0824], ["O", "4e", 0.36, 0.5768, 0.5576], ["O", "4e", 0.439, 0.1505, 0.3094], ["O", "4e", 0.4678, 0.5553, 0.79]], "relaxed_in": "r²SCAN", "starting_structure": "a measured one from the Crystallography Open Database"}, "values": {"r²SCAN_gap_without_the_coupling_eV": 5.92, "r²SCAN_gap_with_the_coupling_eV": 5.92, "valence_top_at": "zone-boundary point k = (0.5, 0, 0)", "conduction_bottom_at": "Γ", "valence_spin_splitting_meV": 0, "valence_spin_splitting_coefficient_α_eV_Å": 0, "conduction_spin_splitting_meV": 0, "conduction_spin_splitting_coefficient_α_eV_Å": 0}, "ground_state": {"method": "r²SCAN", "program": "dft", "energy_above_hull_meV_per_atom": 0, "magnetic_order": "none"}, "notes_on_the_results": {"notes": ["Without the coupling, neither edge is a threefold level that lies clear of the other bands, so no split-off energy is given."]}, "run_times": {"this_property": ["r²SCAN+SOC single point with band energies (60 atoms, 12 k-points, with a search for the band edges over many further k-points): 88 s on 16 vCPUs (Intel Xeon)."]}}